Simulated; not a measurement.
{"film": "amorphous Al₃O₃N", "guest": "Hf", "charge": "+4", "method": "Plane-wave PAW DFT in our DFT code, at Γ, in fixed periodic cells with one added atom of the guest. Many starts were proposed by a learned potential, and r²SCAN found every structure here, with a cutoff of 330 eV, coarse grids and a held total spin. Energies are single points at those structures, with a free spin and the program's search for lower electronic states, in r²SCAN, r²SCAN+rVV10 and PBEsol at 570 eV, and in HSE06 and DD-PBE0 at 510 eV. (The cutoffs are smooth, and the program's warnings quote their upper ends, 10% higher.) Another method may prefer another site, spin or path than r²SCAN's. DD-PBE0 is PBE0 with 1/ε∞ of exact exchange, here 0.31. A full shell with a wide gap was tested for a magnetic state only in r²SCAN. There is no spin–orbit coupling, and no thermal or zero-point term. A cell's highest filled and lowest empty Kohn–Sham levels are given where they lie at the guest, shifted for its images, which can put them outside the gap.", "cells": "The film is modelled by 6 periodic cells, with no surface, which were chosen from 12 for a low energy and a wide gap. First the learned potential PET-MAD-S 1.6 quenched them from the melt at a median rate of about 60 K/ps, with springs to keep hot anions from pairing. r²SCAN, in an earlier build of our DFT code, then aged each by keeping whichever of over 100 local disturbances lowered it, and r²SCAN+rVV10 relaxed it to zero stress. This record uses 2 of them.", "check_against_measurements": "This film and charge haven't been checked. In the method's main check, which it missed, singly charged ions' barriers in SiO₂ and As₂Se₃ were about a quarter too low. Six looser comparisons were from 56% too low to 31% too high, and four disputed or doubtful measurements were missed by factors of 2 to 9.", "known_errors": "Cells' barriers scatter by a median 21% of their mean. A missed chain leaves a barrier too high, and a missed site too low. Searched twice as hard from another seed, 11 barriers under 2.8 eV moved by a mean of 7% (37% at worst). Higher ones are usually too high: 11 moved by a mean of 12% (39% at worst), mostly downwards. The RPA, at r²SCAN's structures, differed from 113 full shells' barriers by a mean of 4%, and VASP's r²SCAN from 14 barriers by 1%. In cells four times as large, 9 barriers at charge +1 moved by a mean of 1.4%, and 3 other saddles weren't found again. Real films have rarer and deeper traps, and other defects, than a few small cells do.", "film_alone": {"atoms_in_a_cell": {"Al": 48, "N": 16, "O": 48}, "density_g_per_cm3": 3.19, "r²SCAN_permittivity_at_Γ_as_a_median_of_three_cells": {"static": 8.93, "optical": 3.19}, "gap_at_Γ_eV": {"r²SCAN": 3.8, "r²SCAN+rVV10": 3.74, "PBEsol": 3.14, "HSE06": 4.7, "DD-PBE0": 5.99}}, "definitions": "A cell's barrier is the highest top on the lowest chain of hops found that takes the guest from its lowest site to a site at least 10 Å away, and counts from the lowest site. The search, in r²SCAN, pulled the guest from the low sites in many directions, ran elastic bands between some of them, converged the saddles that mattered, and relaxed to both sides of each. The other methods were run only at the first site and r²SCAN's one or two highest tops, so they can miss their own highest. It's that atom's own barrier, with no field and no other defect. The charge is the whole cell's, and the barrier has no correction for its images. The film's strain energy is that of its atoms as they stand, with the guest taken away, over the untouched film. Its lasting change compares the last site with the first, each emptied and relaxed. Two of the film's atoms count as bonded up to 0.33 Å over their covalent radii's sum, unless both are Si, Ge, B or P and they share two or more N, O or C neighbours. A bond is listed as broken or made only if their distance also changes by over 0.5 Å, and a metal's contacts with metals, Si or Ge aren't listed.", "this_charge's_mean_energy_over_the_stablest_at_mid-gap_eV": {"r²SCAN": 0.0, "HSE06": 0.0}, "methods_spread_percent_of_r²SCAN's": 6, "methods_agree_on_the_cells'_order": true, "rates": {"about": "log₁₀ of the rate a second of such a move, from each method's mean barrier, with an assumed prefactor of 10¹³ a second, no field, and the film and the charge unchanged. An error of 0.2 eV is 1.5 powers of ten at 400 °C.", "100 °C": {"r²SCAN": -68.2, "r²SCAN+rVV10": -68.2, "PBEsol": -63.7, "HSE06": -67.9, "DD-PBE0": -69.0, "r²SCAN's_slowest_and_fastest_cells": [-70.8, -65.5]}, "400 °C": {"r²SCAN": -32.0, "r²SCAN+rVV10": -32.0, "PBEsol": -29.5, "HSE06": -31.8, "DD-PBE0": -32.4, "r²SCAN's_slowest_and_fastest_cells": [-33.4, -30.5]}}, "by_cell": {"cell 1": {"search": "7 paths that a learned potential proposed, 237 pulls and 9 bands met 162 sites and 37 converged saddles, in 10,711 force calls, of which the last 4,834 gained little or nothing.", "r²SCAN": {"lowest_site": {"film's_bonds_changed": {"broken": {"Al–O": 6, "Al–N": 2}, "made": {"Al–N": 1, "Al–O": 5}}, "neighbours_Å": "O 2.02, O 2.04, O 2.14, O 2.14, N 2.14, O 2.16, O 2.93", "guest's_Bader_charge_e": 2.69, "cell's_moment_μB": 0, "film's_strain_energy_eV": 9.43, "atoms_within_3.6_Å_of_the_guest_xyz": "O -0.06 -2.02 -0.05; O -0.96 1.01 -1.48; O -1.28 1.13 1.29; O 0.96 -0.31 1.88; N 1.81 -0.52 -1.01; O 1.30 1.70 0.32; Al 1.78 -2.18 -0.30; O -2.32 -1.32 1.19; Al 2.70 1.04 -0.59; Al 1.50 1.29 2.37; Al -1.29 -2.70 0.99; Al -2.11 0.06 2.35; O -2.24 -1.24 -1.89; Al -2.93 0.43 -1.55; Al 1.15 -1.97 2.52; Al -0.29 1.16 -3.24; O -0.70 3.49 0.23; Al -1.11 2.81 1.90; Al 1.18 3.35 -0.46"}, "highest_top": {"distance_from_the_lowest_site_Å": 3.5, "film's_bonds_changed_since_then": {"broken": {"Al–O": 7, "Al–N": 2}, "made": {"Al–O": 7, "Al–N": 1}}, "neighbours_Å": "N 1.99, O 2.11, N 2.13, O 2.19, O 2.21, O 2.63, O 2.94", "guest's_Bader_charge_e": 2.52, "cell's_moment_μB": 0, "lowest_empty_level": {"over_the_film's_valence_edge_eV": 1.26, "share_on_the_guest": 0.46}, "film's_strain_energy_eV": 11.03, "atoms_within_3.6_Å_of_the_guest_xyz": "N -1.32 -1.45 -0.32; O 0.34 2.01 -0.52; N -0.48 -0.32 2.06; O 1.91 0.23 1.05; O -0.41 0.27 -2.15; O 0.87 -2.24 1.07; Al -0.91 -2.08 1.33; Al 1.25 -0.28 -2.47; Al 1.35 -0.93 2.24; Al -0.40 2.68 0.99; O 1.06 -1.97 -1.89; Al -0.60 -2.53 -1.56; N -2.12 2.20 0.76; O 2.80 0.09 -1.56; Al -0.30 2.06 -2.51; Al 2.38 1.83 1.72; Al 2.07 2.43 -1.36; O 0.86 2.70 2.15"}, "hops": [{"top_eV": 3.7, "neighbours_at_the_top_Å": "O 1.97, O 2.01, O 2.03, O 2.19, O 2.22, O 2.32, O 2.41", "next_site_eV": 2.68, "neighbours_there_Å": "O 2.07, O 2.10, O 2.12, O 2.17, O 2.18, O 2.22, N 2.26, N 2.87", "guest_moves_Å": 2.2, "film's_largest_move_Å": 2.2, "lesser_sites_passed": 1}, {"top_eV": 5.81, "neighbours_at_the_top_Å": "N 1.99, O 2.11, N 2.13, O 2.19, O 2.21, O 2.63, O 2.94", "next_site_eV": 2.08, "neighbours_there_Å": "N 1.91, O 2.01, O 2.06, O 2.18, N 2.22, O 2.82, O 2.98", "guest_moves_Å": 3.1, "film's_largest_move_Å": 1.0, "lesser_sites_passed": 3}, {"top_eV": 5.56, "neighbours_at_the_top_Å": "N 1.99, N 1.99, O 2.01, N 2.03, O 2.53, O 2.87", "next_site_eV": 0.31, "neighbours_there_Å": "O 1.98, O 2.01, O 2.09, N 2.11, O 2.27, N 2.45", "guest_moves_Å": 3.3, "film's_largest_move_Å": 3.7, "lesser_sites_passed": 2}, {"top_eV": 4.31, "neighbours_at_the_top_Å": "O 1.93, O 2.01, O 2.07, O 2.11, O 2.15", "next_site_eV": 1.62, "neighbours_there_Å": "O 1.98, O 2.04, O 2.10, O 2.17, O 2.35, O 2.41, N 2.49, O 2.50", "guest_moves_Å": 2.9, "film's_largest_move_Å": 3.5, "lesser_sites_passed": 5}, {"top_eV": 2.62, "neighbours_at_the_top_Å": "O 1.95, O 2.02, O 2.02, O 2.14, O 2.26, O 2.42, N 2.71", "next_site_eV": 1.95, "neighbours_there_Å": "O 1.88, O 2.01, O 2.04, O 2.12, O 2.13, O 2.96", "guest_moves_Å": 0.6, "film's_largest_move_Å": 1.7}, {"top_eV": 4.14, "neighbours_at_the_top_Å": "O 1.97, O 1.97, O 1.98, O 2.18, O 2.28", "next_site_eV": 3.67, "neighbours_there_Å": "O 1.97, O 1.97, O 2.16, O 2.27, O 2.42, O 2.42, O 2.46, O 2.52", "guest_moves_Å": 1.8, "film's_largest_move_Å": 0.8}], "film's_bonds_changed_at_the_end": {"broken": {"Al–O": 11, "Al–N": 2}, "made": {"Al–O": 11, "Al–N": 3}}, "lasting_change_in_the_film_eV": 0.11}}, "cell 2": {"search": "5 paths that a learned potential proposed, 153 pulls and 10 bands met 151 sites and 26 converged saddles, in 9,280 force calls, of which the last 5,230 gained little or nothing.", "r²SCAN": {"lowest_site": {"film's_bonds_changed": {"broken": {"Al–O": 6, "Al–N": 1}, "made": {"Al–O": 6}}, "neighbours_Å": "O 1.96, O 2.06, N 2.10, O 2.16, O 2.20, O 2.37", "guest's_Bader_charge_e": 2.67, "cell's_moment_μB": 0, "film's_strain_energy_eV": 9.52, "atoms_within_3.6_Å_of_the_guest_xyz": "O -1.66 0.01 1.04; O 1.37 0.09 1.53; N 0.42 -2.04 0.22; O 1.25 1.13 -1.35; O -0.87 2.01 -0.10; O -1.60 -0.62 -1.64; Al 0.04 2.39 -1.53; Al 1.24 -1.72 1.93; Al -3.03 -0.32 -0.19; Al 1.72 -2.26 -1.15; Al -1.95 -1.51 2.10; O -0.34 -1.31 2.94; O 0.72 -1.88 -2.59; O 2.99 -0.97 -0.99; Al 1.41 1.48 2.64; Al 2.88 0.55 -1.90; Al -1.25 0.22 -3.29; N -2.80 -2.09 0.43; Al -2.01 -2.60 -1.30; O -0.89 1.94 -2.90"}, "highest_top": {"distance_from_the_lowest_site_Å": 8.2, "film's_bonds_changed_since_then": {"broken": {"Al–O": 8}, "made": {"Al–O": 9, "Al–N": 1}}, "neighbours_Å": "O 1.97, O 2.08, O 2.16, N 2.27, N 2.40, O 2.73, O 2.75", "guest's_Bader_charge_e": 2.58, "cell's_moment_μB": 0, "lowest_empty_level": {"over_the_film's_valence_edge_eV": 1.31, "share_on_the_guest": 0.54}, "film's_strain_energy_eV": 10.82, "atoms_within_3.6_Å_of_the_guest_xyz": "O -1.49 -0.95 0.87; O 0.83 0.49 -1.85; O 0.25 0.52 2.08; N -1.74 1.08 -0.97; N 2.09 -1.11 0.43; O 1.71 2.06 0.54; Al -0.39 1.77 -2.06; O -1.46 -1.87 -1.38; Al 1.93 -0.01 2.03; Al -2.65 -0.77 -0.65; Al -1.45 -0.31 2.53; Al 1.23 -2.67 -0.31; Al -2.22 2.04 0.59; O 0.92 -2.19 -2.00; O -0.76 2.97 0.95; O 0.24 -3.12 1.13; Al 1.55 -0.78 -2.85; N -2.18 1.30 2.32; Al 0.69 3.44 0.07; Al -0.61 2.27 2.70"}, "hops": [{"top_eV": 2.63, "neighbours_at_the_top_Å": "O 1.89, O 2.08, O 2.09, O 2.10, O 2.18, O 2.37, O 2.86", "next_site_eV": 1.88, "neighbours_there_Å": "O 1.93, O 2.05, O 2.05, O 2.16, O 2.17, O 2.42, O 2.44", "guest_moves_Å": 2.2, "film's_largest_move_Å": 1.3, "lesser_sites_passed": 4}, {"top_eV": 3.2, "neighbours_at_the_top_Å": "O 2.01, O 2.04, O 2.06, O 2.12, O 2.15, O 2.18", "next_site_eV": 1.88, "neighbours_there_Å": "O 1.99, O 2.01, O 2.08, O 2.11, O 2.22, O 2.26, O 2.56", "guest_moves_Å": 0.8, "film's_largest_move_Å": 1.5, "lesser_sites_passed": 1}, {"top_eV": 5.35, "neighbours_at_the_top_Å": "O 1.92, O 2.00, O 2.08, O 2.39, O 2.41, N 2.50, O 2.93", "next_site_eV": 1.93, "neighbours_there_Å": "O 2.03, O 2.09, O 2.10, O 2.16, N 2.24, O 2.24, O 2.65, O 3.00", "guest_moves_Å": 3.4, "film's_largest_move_Å": 1.6}, {"top_eV": 6.2, "neighbours_at_the_top_Å": "O 1.97, O 2.08, O 2.16, N 2.27, N 2.40, O 2.73, O 2.75", "next_site_eV": 2.38, "neighbours_there_Å": "O 1.91, O 1.94, N 2.04, O 2.15, O 2.17", "guest_moves_Å": 4.2, "film's_largest_move_Å": 2.3, "lesser_sites_passed": 7}, {"top_eV": 5.22, "neighbours_at_the_top_Å": "O 1.97, O 2.01, N 2.04, O 2.08, O 2.21", "next_site_eV": 2.64, "neighbours_there_Å": "O 2.03, O 2.03, O 2.18, N 2.21, O 2.24, O 2.26, N 2.57, O 2.98", "guest_moves_Å": 1.3, "film's_largest_move_Å": 1.9}, {"top_eV": 3.58, "neighbours_at_the_top_Å": "O 1.89, O 2.03, N 2.19, O 2.25, O 2.28, O 2.43", "next_site_eV": 1.25, "neighbours_there_Å": "O 1.95, O 2.09, O 2.13, O 2.15, O 2.36, O 2.37, N 2.71", "guest_moves_Å": 2.4, "film's_largest_move_Å": 1.3, "lesser_sites_passed": 3}], "film's_bonds_changed_at_the_end": {"broken": {"Al–O": 8, "Al–N": 1}, "made": {"Al–N": 2, "Al–O": 7}}, "lasting_change_in_the_film_eV": -0.54}}}, "doubts": ["Some of these results are doubtful; see the notes after them."], "notes_on_the_results": {"doubts": ["In cell 2 a clearly lower chain goes 9.5 Å, so the barrier depends much on the distance that is asked."]}, "run_times": ["further relaxations at one charge, in r²SCAN at the searches' cutoff, in our DFT code, 2 runs (113 atoms): 65 to 68 s each on one H100.", "a stretch of the search for hops, in r²SCAN at the searches' cutoff, in our DFT code, 4 runs (113 atoms): 353 to 595 s each on one H100.", "searches for saddles and their ends with a learned potential, and not DFT, 4 runs (113 atoms): 596 to 745 s each on one shared H100.", "saddles from proposed paths, in r²SCAN at the searches' cutoff, in our DFT code, 2 runs (113 atoms): 93 to 136 s each on one H100.", "single points in r²SCAN, with the search for lower states, in our DFT code, 8 runs (112 to 113 atoms): 77 to 455 s each on 8 vCPUs (AMD EPYC 9755).", "single points in r²SCAN, then r²SCAN+rVV10, then PBEsol, with the search for lower states, in our DFT code, 4 runs (113 atoms): 92 to 128 s each on 8 vCPUs (AMD EPYC 9755).", "single points in HSE06, then DD-PBE0, with the search for lower states, in our DFT code, 4 runs (113 atoms): 14 to 22 s each on one H100.", "relaxations of the film with the guest taken out, in r²SCAN at the searches' cutoff, in our DFT code, 2 runs (112 atoms): 272 to 363 s each on 4 vCPUs (AMD EPYC 9755)."]}